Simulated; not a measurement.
{"formula": "SrLa2Al2O7", "space_group": "I4/mmm", "property": "large polarons", "method": {"name": "r²SCAN, by Fröhlich's model and Feynman's solution of it, from the band masses, the Born charges and the vibrations at Γ", "program": "dft", "known_error": "In our tests on six simple semiconductors and halides, the electrons' coupling lay within 20% of the value that follows from measurements in five (listed by Devreese, arXiv:cond-mat/0004497) and was half of it in CuCl (whose measured phonon we took from memory), and holes, edges of d or f bands and compounds of Pb, Bi or Po weren't tested."}, "notes": ["Masses are in electron masses, at the polar phonons' energy from each band edge, and α is the Fröhlich coupling. The model leaves out short-range forces, which can trap a carrier whatever its α.", "Here k is in the reciprocal vectors of the cell that is given.", "The remaining notes are on the crystal's structure and ground state.", "The gap in r²SCAN is typically 20 to 30% too narrow, by our tests."], "structure": {"cell": {"a": 3.751, "c": 20.582}, "sites": [["Sr", "2a", 0, 0, 0], ["La", "4e", 0, 0, 0.1801], ["Al", "4e", 0, 0, 0.4107], ["O", "2b", 0, 0, 0.5], ["O", "4e", 0, 0, 0.2992], ["O", "8g", 0, 0.5, 0.099]], "relaxed_in": "r²SCAN", "starting_structure": "a calculated one from the Materials Project"}, "values": {"electron_frohlich_coupling": 2.78, "electron_polaron_binding_meV": 194, "electron_polaron_mass_m_e": 1.6, "hole_frohlich_coupling": 4.31, "hole_polaron_binding_meV": 309, "hole_polaron_mass_m_e": null, "mean_longitudinal_polar_phonon_meV": 67}, "ground_state": {"method": "r²SCAN", "program": "dft", "energy_above_hull_meV_per_atom": 8, "magnetic_order": "none"}, "notes_on_the_results": {"notes": ["ε∞ is 4.06 and ε₀ is 22.0, and 1/ε∞ − 1/ε₀, as a mean over directions, is 0.201. The longitudinal polar modes that screen most lie between 35 and 97 meV.", "Electrons, at the zone-boundary point k = (0, 0, 1): the conductivity mass is 0.86, and α uses ⟨√m⟩² = 0.91. Summed over the polar modes, α is 2.78, and with a mean phonon of 67 meV the length √(ħ/2mω) is 7.9 Å. The polaron is bound by 194 meV, and its mass is 1.6.", "Holes, at the zone-boundary point k = (0.5, 0.5, 0.5): the conductivity mass is 1.8, and α uses ⟨√m⟩² = 2.2, over 2 bands. Summed over the polar modes, α is 4.31, and with a mean phonon of 67 meV the length √(ħ/2mω) is 5.1 Å. The polaron is bound by 309 meV, and its mass is 11. With the band's anisotropy, the coupling is taken to add to the polaron's mass as α = 5.81 would in a round band. The bands' mixing, which is left out, would make the polaron heavier. By direction and band, the masses run from about 1.1 to 14 or more, so one mass stands for them only roughly. The polaron's mass counts as no value, since at so strong a coupling it rises steeply with any error in α, and the carrier may trap itself. Another valley at a point near k = (0.31, 0, 1), 0.11 eV further from the gap, is left out."]}, "run_times": {"this_property": ["r²SCAN DFPT Γ-point phonons, permittivity and Born charges with their ground state (12 atoms, 72 k-points, further k-points of its own for the field's response): 82 s on 4 vCPUs (Intel Xeon Platinum 8124M).", "r²SCAN single point with band energies, 5 runs (12 atoms, 72 k-points): from 12 s (bands at 8 k-points) to 19 s (bands at 49 k-points) on 4 vCPUs (Intel Xeon), summing to 74 s.", "Together these used 10 vCPU-minutes."]}}